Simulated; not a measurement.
{"formula": "VBr3", "space_group": "P-1", "property": "lattice thermal conductivity", "of": {"temperature_K": 600}, "method": {"name": "the phonons' Boltzmann equation with three-phonon, four-phonon and isotope scattering but none by spins, and wave-like tunnelling between branches, on forces from r²SCAN+U+rVV10", "program": "The DFT code, phono3py 4.13 and FourPhonon 1.3, with our own scripts for the force constants", "known_error": "In our test of r²SCAN+rVV10 near 300 K on 14 crystals of layers or chains, and none of molecules, it was typically a factor of 1.4 from the measured value, and mostly too high. None of those was a metal or a magnet, or held hydrogen."}, "notes": ["The conductivity is a mean over directions, for the perfect lattice as it is at 0 K, whether or not that survives to this temperature.", "The force constants were fitted to the forces in 178 randomly displaced supercells, with Born charges found by perturbation theory with PBEsol+U, on the crystal as relaxed in that, with a U of 2.4 eV on V.", "Across weak bonds the value is the least sure: in three layered crystals, other random supercells moved it by 11 to 24%, and the ratio of the best direction to the worst by up to 37%.", "The forces are those of the ferromagnetic state that was calculated, at 0 K. Heat that the spins carry is left out, and so is their scattering of phonons. That scattering would lower the lattice's part, above all where the spins are disordered. In our test at 300 K, MnF₂, MnO and MnTe, and NiO and Fe₂O₃ with a U, came out at 0.7 to 1.4 times their measured conductivities, but Cr₂O₃ at 3.4 times.", "The strongest bonds set the cubic forces' share, which says little of a loosely held atom.", "The carriers' medians are weighted by the heat that each mode carries, and that of the free path needn't be the product of the other two. These medians follow whichever modes still carry the heat, so more scattering can raise them.", "The carriers' speed along a direction is only its part that way, and the figures that name no direction are of the mean.", "Branches are counted from the lowest at each wavevector.", "The phonons' mesh has 1,331 wavevectors, and a listed mode's share of the heat is that of all its equivalent wavevectors together. The modes nearest Γ also stand for the longer waves that the mesh misses, so their shares, and those of the lowest frequencies, depend on the mesh. The four-phonon rates are sampled at random, so the lifetime and share of a mode that is scattered mostly that way can be far off.", "Tunnelling between branches is in the conductivity, and is left out of the shares of the heat and of the medians.", "An element's sites are numbered in the order in which the structure lists them.", "The heat capacity and the diffusivity too are the vibrations' alone.", "Wavevectors q are in the reciprocal axes of the conventional cell.", "The remaining notes are on the crystal's structure and ground state.", "In our tests on five chlorides and bromides, the gap in r²SCAN with a U was up to 1.5 eV too narrow.", "r²SCAN+U+rVV10 can choose the wrong magnetic order, or give one to a crystal that really has none.", "With a U, an order of the d orbitals can distort a crystal far more than it really does."], "caution": "Some of these results are doubtful; see the notes after them.", "structure": {"cell": {"a": 6.395, "b": 6.395, "c": 7.148, "alpha": 90.1, "beta": 116.46, "gamma": 118.97}, "sites": [["V", "2i", 0.1714, 0.3291, 0.0008], ["Br", "2i", 0.0097, 0.4313, 0.2367], ["Br", "2i", 0.3057, 0.08, 0.2385], ["Br", "2i", 0.3384, 0.2735, 0.7612]], "relaxed_in": "r²SCAN+U+rVV10 (U = 1 eV on V)", "starting_structure": "a calculated one from the Materials Cloud three-dimensional crystals database, as copied in the data set Massive Atomic Diversity"}, "values": {"conductivity_W_per_m_K": 1.1, "conductivity_by_axis_W_per_m_K": {"a": 1.5, "b": 1.4, "c": 0.62}, "principal_conductivities_W_per_m_K": [0.3, 1.4, 1.5], "isotopically_pure_conductivity_W_per_m_K": 1.1, "conductivity_in_100_nm_grains_W_per_m_K": 0.95, "conductivity_by_axis_within_one_100_nm_grain_W_per_m_K": {"a": 1.3, "b": 1.2, "c": 0.54}, "frequency_below_which_heat_is_carried_in_100_nm_grains_cm-1": {"50%": 41, "90%": 106}, "percent_of_heat_by_the_lowest_three_branches_in_100_nm_grains": 71, "lattice_thermal_diffusivity_mm2_per_s": 0.72, "isochoric_heat_capacity_MJ_per_m3_K": 1.49, "heat_carriers": {"median_free_path_nm": 7.8, "median_speed_km_per_s": 1.7, "median_lifetime_ps": 4.1, "percent_of_heat_capacity_that_carries_half_the_heat": 2.3}, "heat_carriers_along_the_best_direction": {"median_speed_km_per_s": 1.5, "median_lifetime_ps": 4.0, "percent_of_heat_capacity_that_carries_half_the_heat": 1.6}, "heat_carriers_along_the_worst_direction": {"median_speed_km_per_s": 1.1, "median_lifetime_ps": 6.4, "percent_of_heat_capacity_that_carries_half_the_heat": 0.38}, "frequency_below_which_heat_is_carried_cm-1": {"50%": 37, "90%": 101}, "percent_of_heat_by_frequency_cm-1": {"0 to 20": 23, "20 to 40": 32, "40 to 60": 19, "60 to 80": 7, "80 to 100": 9, "100 to 120": 4, "120 to 140": 2, "over 140": 4}, "percent_of_heat_by_branch": {"1": 17, "2": 25, "3": 32, "4": 1, "5": 2, "6": 2, "7 to 24": 20}, "modes_that_carry_the_most_heat": [{"branch": 3, "at": "q = (1/11, 0, −1/11)", "equivalent_wavevectors": 2, "frequency_cm-1": 18, "speed_km_per_s": 3.3, "lifetime_ps": 26, "percent_of_heat": 1.6}, {"branch": 3, "at": "q = (1/11, −1/11, 0)", "equivalent_wavevectors": 2, "frequency_cm-1": 19, "speed_km_per_s": 3.4, "lifetime_ps": 23, "percent_of_heat": 1.6}, {"branch": 3, "at": "q = (0, 1/11, 0)", "equivalent_wavevectors": 2, "frequency_cm-1": 18, "speed_km_per_s": 3.2, "lifetime_ps": 22, "percent_of_heat": 1.4}, {"branch": 3, "at": "q = (1/11, 0, 0)", "equivalent_wavevectors": 2, "frequency_cm-1": 19, "speed_km_per_s": 3.3, "lifetime_ps": 21, "percent_of_heat": 1.2}, {"branch": 3, "at": "q = (−1/11, 1/11, 1/11)", "equivalent_wavevectors": 2, "frequency_cm-1": 19, "speed_km_per_s": 3.3, "lifetime_ps": 20, "percent_of_heat": 1.2}, {"branch": 3, "at": "q = (0, 0, 1/11)", "equivalent_wavevectors": 2, "frequency_cm-1": 12, "speed_km_per_s": 2.3, "lifetime_ps": 38, "percent_of_heat": 1.1}, {"branch": 3, "at": "q = (0, 1/11, −1/11)", "equivalent_wavevectors": 2, "frequency_cm-1": 18, "speed_km_per_s": 3.1, "lifetime_ps": 17, "percent_of_heat": 0.9}, {"branch": 2, "at": "q = (1/11, 0, −1/11)", "equivalent_wavevectors": 2, "frequency_cm-1": 11, "speed_km_per_s": 2.1, "lifetime_ps": 33, "percent_of_heat": 0.9}], "heat_capacity_weighted_anharmonic_linewidth_percent_of_frequency": 5.1, "cubic_forces_at_classical_thermal_displacements_percent_of_harmonic": 29, "four_phonon_percent_of_heat_carrying_phonons_scattering": 17, "tunnelling_percent_of_conductivity": 14}, "ground_state": {"method": "r²SCAN+U+rVV10", "program": "dft", "energy_above_hull_meV_per_atom": 0, "magnetic_order": "ferromagnetic", "kind_of_order_is_decided_in_this_method": false}, "notes_on_the_results": {"notes": ["Those differ slightly, which adds to the error of any difference between the runs, and can by itself fail a check.", "The direction of the lowest principal value lies along the normal to a and b.", "The conductivity would be 20% higher without four-phonon scattering, and 4% lower in the relaxation-time approximation.", "Our own correction for the longest sound waves, which phono3py's mesh samples poorly, gives 7% of the conductivity.", "The grains' walls are taken to scatter every phonon. The conductivity in grains includes 0.16 W/(m K) of tunnelling, which was calculated again with the walls' scattering added to the modes' widths. The values by axis within one grain include tunnelling.", "Tunnelling isn't calculated again for the mean values without four-phonon scattering and with one isotope of each element, but is held at 0.16 W/(m K).", "By the fitted force constants, the lowest optical mode at Γ is 62 cm⁻¹, with 100% of its kinetic energy on Br (45% on Br1 and 44% on Br2); and the lowest mode of the waves that double the cell, at q = (0, 0, 1/2), is 21 cm⁻¹, moving the atoms mostly along a, with 81% of its kinetic energy on Br (27% on Br1 and 27% on Br2) and 19% on V. Under 40 cm⁻¹ the fit can be off by tens of cm⁻¹, and can hide a weak instability. A mode can be low because its atoms are heavy, so these shares needn't show which atom is held most loosely.", "At 600 K its phonons are strongly damped. Heat then also shifts their frequencies, which is left out, and can change the value by a third or more.", "A separate calculation of its harmonic spectrum, by frozen waves, found no imaginary mode at its own wavevectors.", "The remaining notes are on the crystal's structure and ground state.", "The crystal's relaxation began in space group R-3 with 8 atoms in the primitive cell, and didn't keep that symmetry.", "Only estimates put some other structures of this formula higher, so one may still be lower. They rest partly on a stored DFT result in the DFT code's r²SCAN+U, shifted by a fit to the scale of the DFT code's r²SCAN+U+rVV10, and partly on structures that a learned potential relaxed, and DFT didn't.", "The magnetic order is undecided, since the lowest states are too close to rank with confidence.", "The gap depends on the order: in r²SCAN+U+rVV10 and on the same k-points, another state, with opposed spins and no net moment, has a gap that is 0.31 eV wider."]}, "run_times": {"this_property": ["Drawing of randomly displaced supercells: 1 s on 4 vCPUs (AMD EPYC).", "r²SCAN+U+rVV10 single point, 176 runs (spin-polarised): from 22 s (24 atoms, 9 k-points) to 2.9 min (40 atoms, 24 k-points) on 16 vCPUs, summing to 2.9 h.", "r²SCAN+U+rVV10 single point, 6 runs (spin-polarised): from 9.8 min (32 atoms, 9 k-points) to 34 min (40 atoms, 2×2×2 k-mesh) on 16 vCPUs (AMD EPYC), summing to 2.2 h.", "PBEsol+U single point, 4 runs (8 atoms, spin-polarised): from 8 s (3×3×3 k-mesh, light settings) to 19 s (48 k-points) on 4 vCPUs (AMD EPYC), summing to 52 s.", "PBEsol+U search for the lowest filling of the orbitals, 2 runs (8 atoms, 12 k-points, spin-polarised, light settings): 6 to 21 s each on 4 vCPUs (AMD EPYC).", "PBEsol+U relaxation, 2 runs (8 atoms, spin-polarised): 17 s (180 k-points, 2 steps) and 28 s (80 k-points, 10 steps) on 16 vCPUs (AMD EPYC).", "PBEsol+U single point with band energies, 3 runs (8 atoms, 180 k-points, spin-polarised): from 13 s (bands at 32 k-points) to 24 s (bands at 340 k-points) on 16 vCPUs (AMD EPYC), summing to 54 s.", "PBEsol+U DFPT permittivity and Born charges with their ground state (8 atoms, 5×5×5 k-mesh, 6×6×6 k-mesh for the field's response in a reduced basis, 384-point k-mesh for the sum of the electric susceptibility, spin-polarised): 2.7 min on 16 vCPUs (AMD EPYC).", "phono3py and FourPhonon, phonon Boltzmann transport with three-phonon scattering and randomly sampled four-phonon processes, after a fit of force constants to given forces (8 atoms, 1,331 three-phonon q-points): 10 min on 16 vCPUs (AMD EPYC).", "Together these used 86 vCPU-hours."]}}